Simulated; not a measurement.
{"formula": "Ca3AsBr3", "space_group": "Pm-3m", "property": "effective masses", "method": {"name": "r²SCAN+rVV10 without spin–orbit coupling or phonons, as the bare bands' conductivity masses, averaged over each edge's carriers at 300 K", "program": "The DFT code and BoltzTraP2 26.3.1", "known_error": "In our tests against HSE06 with spin–orbit coupling, r²SCAN's mean masses were 8% off for the electrons of 12 semiconductors and 13% off for the holes of nine, which were mostly too light."}, "notes": ["The distance to the next band is the least at one k-point, among the states within 0.1 eV of the edge.", "Spin–orbit coupling splits a degenerate valence top, and in our tests on nine cubic crystals made the holes' density-of-states mass 1.8 times lighter.", "The remaining notes are on the crystal's structure and ground state.", "The gap in r²SCAN+rVV10 is typically 20 to 30% too narrow, by our tests."], "values": {"electron_mass_mₑ": 0.5, "electron_density_of_states_mass_mₑ": 1.2, "effective_density_of_conduction_states_at_300_K_per_cm3": 3.3e+19, "conduction_bottom_at": "Γ", "distance_to_the_next_conduction_band_eV": 0.0, "hole_mass_mₑ": 0.57, "hole_density_of_states_mass_mₑ": 1.1, "effective_density_of_valence_states_at_300_K_per_cm3": 2.9e+19, "valence_top_at": "Γ", "distance_to_the_next_valence_band_eV": 0.0}, "structure": {"cell": {"a": 5.889}, "sites": [["Ca", "3c", 0, 0.5, 0.5], ["As", "1b", 0.5, 0.5, 0.5], ["Br", "3d", 0.5, 0, 0]], "relaxed_in": "r²SCAN+rVV10", "starting_structure": "a calculated one from the Materials Project"}, "ground_state": {"method": "r²SCAN+rVV10", "program": "dft", "energy_above_hull_meV_per_atom": 0, "magnetic_order": "none"}, "notes_on_the_results": {"notes": ["Three bands meet at the conduction bottom.", "Three bands meet at the valence top."]}, "run_times": {"this_property": ["r²SCAN+rVV10 single point with band energies, 4 runs (7 atoms, 54 k-points): from 9 s (bands at 19 k-points) to 14 s (bands at 71 k-points) on 4 vCPUs (AMD EPYC), summing to 44 s.", "r²SCAN+rVV10 single point with band energies, 2 runs (7 atoms, 54 k-points, bands at 320 k-points): 6 to 10 s each on 16 vCPUs.", "BoltzTraP2, band interpolation and Boltzmann transport (7 atoms, 6 bands, 202 irreducible k-points): 6 s on 4 vCPUs (Intel Xeon).", "Together these used 7.6 vCPU-minutes."]}}